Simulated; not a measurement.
{"formula": "CsRbSiTe2Se", "space_group": "C2/m", "property": "orbital make-up of the electronic states", "method": {"name": "r²SCAN+rVV10, with Löwdin's projections of the states", "program": "our DFT code", "known_error": "In our tests on 61 crystals, our DFT code and VASP agreed within 0.05 eV on a centre and 1 point on a share nine times in ten, but another choice of orbitals often changes a share by 10 to 60% of itself, and typically moves a centre by 0.1 eV, or by 0.3 for an early metal's d and 0.7 for a metal's p."}, "notes": ["Our DFT code projects the states on free atoms' orbitals, made orthogonal by Löwdin's method, and our own script averages over energy, so counts and shares are approximate.", "A shell's centre is the mean energy of the middle 80% of its filled states, over all its element's atoms, and its marks are the means around their 10% and 90% points. Its count includes its share of the bonds, so a formally empty shell has one too.", "Energies are from the valence-band top, and states are counted down to −17 eV. A shell may have gaps between its marks, so its centre is a mean and needn't be a level. Weight in a distant band can pull a mark far out, and the centre too.", "The shares of the highest filled and the lowest empty state are means over any states that are degenerate with them. Those within 0.3 eV can differ, since a flatter band nearby can outweigh that state.", "The empty d shell of Cs isn't projected on, so the other atoms' shares take in part of that weight.", "These states are calculated without spin–orbit coupling, which would split Cs 5p, Rb 4p, Se 4p and Te 5p.", "The remaining notes are on the crystal's structure and ground state.", "The gap in r²SCAN+rVV10 is typically 20 to 30% too narrow, by our tests.", "With spin–orbit coupling a gap in r²SCAN+rVV10 is usually too narrow, so it needn't be nearer the real one than the gap without."], "caution": "Some of these results are doubtful; see the notes after them.", "values": {"filled_shells": {"Cs 5p": {"electrons_per_atom": 6.0, "centre_eV": -8.17, "lower_mark_eV": -8.3, "upper_mark_eV": -8.0}, "Rb 4p": {"electrons_per_atom": 6.0, "centre_eV": -10.82, "lower_mark_eV": -11.0, "upper_mark_eV": -10.5}, "Si 3p": {"electrons_per_atom": 2.4, "centre_eV": null, "lower_mark_eV": null, "upper_mark_eV": -2.3}, "Te 5s": {"electrons_per_atom": 1.8, "centre_eV": -9.83, "lower_mark_eV": -11.1, "upper_mark_eV": -5.8}, "Te 5p": {"electrons_per_atom": 4.8, "centre_eV": -1.04, "lower_mark_eV": -3.7, "upper_mark_eV": -0.2}, "Se 4p": {"electrons_per_atom": 4.6, "centre_eV": -2.73, "lower_mark_eV": -6.0, "upper_mark_eV": -0.7}}, "shares_within_0.3_eV_of_the_valence_band_top_percent": {"Te 5p": 86, "Se 4p": 10, "the rest": 3}, "shares_within_0.3_eV_of_the_conduction_band_bottom_percent": {"Se 4p": 23, "Te 5p": 17, "Si 3p": 11, "the rest": 49}, "shares_of_the_highest_filled_state_percent": {"Te 5p": 87, "Se 4p": 10, "the rest": 2}, "shares_of_the_lowest_empty_state_percent": {"Se 4p": 23, "Si 3p": 11, "Te 5p": 11, "the rest": 55}}, "structure": {"cell": {"a": 14.85, "b": 7.48, "c": 10.822, "beta": 127.56}, "sites": [["Cs", "4i", 0.2175, 0, 0.8313], ["Rb", "4i", 0.4167, 0, 0.6499], ["Si", "4i", 0.1117, 0, 0.1768], ["Te", "4i", 0.1045, 0, 0.3971], ["Te", "4i", 0.303, 0, 0.246], ["Se", "4g", 0, 0.2326, 0]], "relaxed_in": "r²SCAN+rVV10", "starting_structure": "a calculated one from the Open Quantum Materials Database"}, "ground_state": {"method": "r²SCAN+rVV10", "program": "our DFT code", "energy_above_hull_meV_per_atom": 6, "magnetic_order": "none"}, "notes_on_the_results": {"notes": ["Part of Si 3p lies far down, among the s bands, which pull its lower mark down to −11.9 eV, and can pull its centre too, which comes out at −4.97 eV, so neither is given as a value.", "The highest energy at which Cs 5p holds most of the states is −7.99 eV, and the next band begins 1.15 eV above that. The highest energy at which Rb 4p holds most of the states is −10.49 eV, with no empty range between that and the next filled states.", "The rest of the states lies in shells that aren't named, such as most elements' outer s, or in no orbital, as between the atoms. At the conduction-band bottom it is so large that the named shells are a poor description. Most metals' empty p shells aren't projected on, so their neighbours' counts and shares take in part of that weight."]}, "run_times": {"this_property": ["Our DFT code, r²SCAN+rVV10 single point with density of states (12 atoms, 4×4×4 k-mesh, 9×9×9 k-mesh for the density of states): 2.2 min on 16 vCPUs (Intel Xeon)."]}}